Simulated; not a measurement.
{"formula": "Ba2PdPtIn4", "space_group": "Amm2", "property": "surface energy and work function", "of": {"face": "(0 0 1)", "terminations": ["half a plane of Ba, with 2 In at 1.40 Å and Pd at 2.07 Å beneath it as cut", "half a plane of Ba, with Ba at 1.15 Å, 2 In at 2.57 Å and Pt at 3.25 Å beneath it as cut"]}, "method": {"name": "r²SCAN on a slab", "program": "dft", "known_error": "In our r²SCAN tests, work functions were 0.2 eV too low on average and up to 0.7 (37 faces of 16 crystals), and five elements' mean surface energies within 21% of measurement; compounds' are untested."}, "notes": ["The surface stress is rough: in our test on one face of a metal, it went from 0.8 to 1.9 N/m with the mesh and the thickness.", "The cut leaves half of one plane on each side, and a face that ends in a whole plane can have very different values.", "The cut breaks 24.5 Ba–In (3.64 to 3.77 Å), 4.1 Ba–Pt (3.25 to 3.51 Å), 2.7 Ba–Ba (4.20 Å) and 2.7 Ba–Pd (3.23 Å) bonds per nm², for the two new faces together.", "The slab's two sides differ, so its energy and stress are their means, and any pair of numbers is in the order of the terminations.", "The slab is bare and stoichiometric. A learned potential (PET-OMat) chose its cut and starting positions, from which r²SCAN relaxed it, with its middle held. A reconstruction may have been missed, and no other thickness was tried.", "The values leave out spin–orbit coupling."], "structure": {"cell": {"a": 8.077, "b": 4.546, "c": 11.853}, "sites": [["Ba", "2a", 0, 0, 0], ["Ba", "2b", 0.5, 0, 0.0973], ["Pd", "2a", 0, 0, 0.2722], ["Pt", "2b", 0.5, 0, 0.8229], ["In", "4c", 0.1933, 0, 0.7152], ["In", "4c", 0.3075, 0, 0.3804]], "relaxed_in": "r²SCAN", "starting_structure": "a calculated one from the Open Quantum Materials Database", "slab": {"atoms": 48, "thickness_A": 17.8, "surface_cell": {"a": 8.08, "b": 9.09, "gamma": 90.0}}}, "values": {"mean_surface_energy_J_per_m2": 0.67, "work_function_eV": [2.73, 1.9], "mean_tensile_surface_stress_averaged_over_directions_N_per_m": 0.4, "outer_atoms_move_out_from_slab_middle_A": [{"Ba": -0.2}, {"Ba": -0.33}]}, "ground_state": {"method": "r²SCAN", "program": "dft", "energy_above_hull_meV_per_atom": 3, "magnetic_order": "none"}, "notes_on_the_results": {"notes": ["Another cut of this face gives 0.6 J/m², as the mean of its two sides."]}, "run_times": {"this_property": ["The learned potential PET-OMat, first guess at the structure, which DFT may not use (8 atoms): 11 s on 4 vCPUs (Intel Xeon).", "The learned potential PET-OMat, screening and relaxations of candidate slabs, 3 runs (at most 112 atoms): from 24 s (1 face) to 1.8 min (13 faces) on 16 vCPUs (Intel Xeon), summing to 2.6 min.", "r²SCAN relaxation in a fixed cell, 6 runs (cell with vacuum): from 29 s (16 atoms, 64 k-points, 5 steps) to 1.9 min (40 atoms, 20 k-points, 6 steps) on 16 vCPUs, summing to 7.2 min.", "r²SCAN single point, 11 runs: from 20 s (8 atoms, 1,296 k-points) to 83 s (48 atoms, 42 k-points, cell with vacuum) on 16 vCPUs, summing to 9.6 min.", "Together these used 5.2 vCPU-hours.", "These runs were for 6 cuts of its faces together."]}}